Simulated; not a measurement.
{"formula": "LaPdBi2", "space_group": "P4/nmm", "property": "orbital make-up of the electronic states", "method": {"name": "r²SCAN+rVV10, with Löwdin's projections of the states", "program": "our DFT code", "known_error": "In our tests on 61 crystals, our DFT code and VASP agreed within 0.05 eV on a centre and 1 point on a share nine times in ten, but another choice of orbitals often changes a share by 10 to 60% of itself, and typically moves a centre by 0.1 eV, or by 0.3 for an early metal's d and 0.7 for a metal's p."}, "notes": ["Our DFT code projects the states on free atoms' orbitals, made orthogonal by Löwdin's method, and our own script averages over energy, so counts and shares are approximate.", "A shell's centre is the mean energy of the middle 80% of its filled states, over all its element's atoms, and its marks are the means around their 10% and 90% points. Its count includes its share of the bonds, so a formally empty shell has one too.", "Energies are from the Fermi level, and states are counted down to −12 eV, or −17 for La 5d, Bi 6s and Bi 6p. A shell may have gaps between its marks, so its centre is a mean and needn't be a level. Weight in a distant band can pull a mark far out, and the centre too.", "Densities of states are of both spins, and are converged to about 5%, except beside narrow peaks and in dips. Those at the Fermi level are averaged over about 0.1 eV, so beside a steep edge they take in its tail.", "The rest of the states lies in shells that aren't named, such as most elements' outer s, or in no orbital, as between the atoms. Most metals' empty p shells aren't projected on, so their neighbours' counts and shares take in part of that weight.", "The d shell of La is wide enough to take in part of the neighbours' states, so its weight in the filled states and at the Fermi level can be too high.", "The f shell of La is empty in the free atom, so its count is mixed in from other states, and its weight in the filled states and at the Fermi level depends much on the projection.", "These states are calculated without spin–orbit coupling, which would split Bi 6p."], "values": {"filled_shells": {"La 5d": {"electrons_per_atom": 2.2, "centre_eV": null, "lower_mark_eV": null, "upper_mark_eV": -0.4}, "La 4f": {"electrons_per_atom": 0.2, "centre_eV": -1.65, "lower_mark_eV": -4.6, "upper_mark_eV": -0.1}, "Pd 4d": {"electrons_per_atom": 9.3, "centre_eV": -2.98, "lower_mark_eV": -4.2, "upper_mark_eV": -1.4}, "Bi 6s": {"electrons_per_atom": 1.7, "centre_eV": -10.91, "lower_mark_eV": -11.8, "upper_mark_eV": -7.0}, "Bi 6p": {"electrons_per_atom": 3.3, "centre_eV": -2.56, "lower_mark_eV": -4.5, "upper_mark_eV": -0.6}}, "states_at_the_fermi_level_per_eV_per_atom": 0.67, "mean_states_per_eV_per_atom_in_ranges_from_the_fermi_level": {"−1.5 to 0 eV": 0.7, "−0.3 to 0 eV": 0.68, "0 to 0.3 eV": 0.53, "0 to 1.5 eV": 0.35}, "shares_at_the_fermi_level_percent": {"Bi 6p": 46, "La 5d": 25, "Pd 4d": 19, "La 4f": 5, "Bi 6s": 2, "the rest": 4}, "states_at_the_fermi_level_per_eV_per_atom_of_its_element": {"La 5d": 0.66, "La 4f": 0.14, "Pd 4d": 0.51, "Bi 6s": 0.022, "Bi 6p": 0.62}}, "structure": {"origin_choice": 2, "cell": {"a": 4.667, "c": 9.945}, "sites": [["La", "2c", 0.25, 0.25, 0.2356], ["Pd", "2a", 0.75, 0.25, 0], ["Bi", "2b", 0.75, 0.25, 0.5], ["Bi", "2c", 0.25, 0.25, 0.8461]], "relaxed_in": "r²SCAN+rVV10", "starting_structure": "a calculated one from the Alexandria database"}, "ground_state": {"method": "r²SCAN+rVV10", "program": "our DFT code", "energy_above_hull_meV_per_atom": 4, "magnetic_order": "none"}, "notes_on_the_results": {"notes": ["Part of La 5d lies far down, among the s bands, which pull its lower mark down to −7.9 eV, and can pull its centre too, which comes out at −2.26 eV, so neither is given as a value.", "Within 1.5 eV of the Fermi level the density of states, per eV and atom and averaged over about 0.1 eV, is highest (0.91) at −1.00 eV. Within 1.5 eV of the Fermi level it is lowest (0.21) at +1.25 eV."]}, "run_times": {"this_property": ["Our DFT code, r²SCAN+rVV10 single point with density of states (8 atoms, 256 k-points, 1,372-point k-mesh for the density of states): 20 s on 16 vCPUs (AMD EPYC)."]}}